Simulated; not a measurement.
{"formula": "NaSrFeF6", "space_group": "P2_12_12_1", "property": "band gap", "method": {"name": "HSE06, without phonons or spin–orbit coupling", "program": "dft", "known_error": "In our tests on 44 magnetic insulators of 3d metals, HSE06 missed the measured gap, mostly an edge of absorption, by 0.7 eV on average, and was usually too wide."}, "notes": ["The least direct gap is taken within one spin.", "HSE06's band edges were sought on its k-mesh, at points where the ground state's bands lie at or near their edges, and where its own levels pointed to a narrower gap. So a place that symmetry doesn't fix is usually taken from those bands, and is only rough.", "Excitations within a partly filled d shell can absorb light far below this gap.", "Coordinates of k are in the reciprocal axes of the conventional cell.", "The remaining notes are on the crystal's structure and ground state.", "r²SCAN+U can choose the wrong magnetic order, or give one to a crystal that really has none."], "caution": "The crystal's structure or ground state is in some doubt; see the notes after the results.", "values": {"band_gap_eV": 5.34, "gap_type": "between opposite spins", "valence_top_at": "near k = (0.28, 0, 0)", "conduction_bottom_at": "zone-boundary point k = (0.5, 0, 0.5)", "least_direct_gap_eV": 6.33, "least_direct_gap_at": "Γ", "sizes_of_the_largest_moments_within_atomic_spheres_μB": {"Fe": 4.12}}, "structure": {"cell": {"a": 5.409, "b": 9.281, "c": 10.318}, "sites": [["Na", "4a", 0.0429, 0.1475, 0.0865], ["Sr", "4a", 0.005, 0.6863, 0.8206], ["Fe", "4a", 0.0424, 0.5016, 0.1249], ["F", "4a", 0.1415, 0.995, 0.5349], ["F", "4a", 0.1474, 0.8378, 0.3146], ["F", "4a", 0.2055, 0.1218, 0.2946], ["F", "4a", 0.2055, 0.6449, 0.5865], ["F", "4a", 0.2226, 0.6602, 0.0433], ["F", "4a", 0.2319, 0.5283, 0.2833]], "relaxed_in": "r²SCAN+U (U = 2.5 eV on Fe)", "starting_structure": "a measured one from the Crystallography Open Database"}, "ground_state": {"method": "r²SCAN+U", "program": "dft", "energy_above_hull_meV_per_atom": 1, "band_gap_eV": 3.99, "magnetic_order": "ferromagnetic", "kind_of_order_is_decided_in_this_method": false}, "notes_on_the_results": {"notes": ["The valence top is in the majority spin, and the conduction bottom in the other.", "The remaining notes are on the crystal's structure and ground state.", "The magnetic order is undecided, since the lowest states are too close to rank with confidence.", "The gap depends on the order: in r²SCAN+U and on the same k-points, another state, with opposed spins and no net moment, has a gap that is 0.06 eV wider."]}, "run_times": {"this_property": ["HSE06 single point with band energies (36 atoms, 12 k-points, bands at 6 k-points, spin-polarised): 4.7 min on 16 vCPUs (AMD EPYC)."]}}